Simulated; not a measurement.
{"formula": "Al16Si2B6O37", "space_group": "C2/m", "property": "orbital make-up of the electronic states", "method": {"name": "r²SCAN, with Löwdin's projections of the states", "program": "our DFT code", "known_error": "In our tests on 61 crystals, our DFT code and VASP agreed within 0.05 eV on a centre and 1 point on a share nine times in ten, but another choice of orbitals often changes a share by 10 to 60% of itself, and typically moves a centre by 0.1 eV, or by 0.3 for an early metal's d and 0.7 for a metal's p."}, "notes": ["Our DFT code projects the states on free atoms' orbitals, made orthogonal by Löwdin's method, and our own script averages over energy, so counts and shares are approximate.", "A shell's centre is the mean energy of the middle 80% of its filled states, over all its element's atoms, and its marks are the means around their 10% and 90% points. Its count includes its share of the bonds, so a formally empty shell has one too.", "What a shell has below the lowest energy that is counted, as in the 2s bands of N, O and F, is left out, so its count can be short.", "Energies are from the valence-band top, and states are counted down to −12 eV. A shell may have gaps between its marks, so its centre is a mean and needn't be a level. Weight in a distant band can pull a mark far out, and the centre too.", "The shares of the highest filled and the lowest empty state are means over any states that are degenerate with them. Those within 0.3 eV can differ, since a flatter band nearby can outweigh that state.", "The remaining notes are on the crystal's structure and ground state.", "The gap in r²SCAN is typically 20 to 30% too narrow, by our tests."], "caution": "Some of these results are doubtful; see the notes after them.", "values": {"filled_shells": {"Al 3p": {"electrons_per_atom": 0.7, "centre_eV": -4.61, "lower_mark_eV": -7.3, "upper_mark_eV": -2.2}, "Si 3p": {"electrons_per_atom": 0.9, "centre_eV": -5.75, "lower_mark_eV": -7.7, "upper_mark_eV": -3.2}, "B 2p": {"electrons_per_atom": 1.0, "centre_eV": -5.41, "lower_mark_eV": -7.4, "upper_mark_eV": -3.0}, "O 2p": {"electrons_per_atom": 5.1, "centre_eV": -3.65, "lower_mark_eV": -7.1, "upper_mark_eV": -1.3}}, "shares_within_0.3_eV_of_the_valence_band_top_percent": {"O 2p": 97, "Al 3p": 1, "the rest": 1}, "shares_within_0.3_eV_of_the_conduction_band_bottom_percent": {"Al 3p": 12, "O 2p": 3, "B 2p": 1, "Si 3p": 1, "the rest": 83}, "shares_of_the_highest_filled_state_percent": {"O 2p": 98, "Al 3p": 1, "the rest": 1}, "shares_of_the_lowest_empty_state_percent": {"Al 3p": 4, "O 2p": 1, "the rest": 94}}, "structure": {"cell": {"a": 14.766, "b": 5.571, "c": 15.081, "beta": 92.12}, "sites": [["Al", "4e", 0.25, 0.25, 0], ["Al", "4f", 0.25, 0.25, 0.5], ["Al", "4i", 0.0709, 0, 0.5676], ["Al", "4i", 0.1773, 0, 0.8419], ["Al", "4i", 0.3103, 0, 0.6575], ["Al", "4i", 0.3683, 0, 0.8372], ["Al", "8j", 0.0038, 0.246, 0.7421], ["Si", "4i", 0.0746, 0, 0.0809], ["B", "4i", 0.1216, 0, 0.3821], ["B", "4i", 0.3647, 0, 0.1365], ["B", "4i", 0.3973, 0, 0.3982], ["O", "2a", 0, 0, 0], ["O", "4i", 0.0555, 0, 0.4504], ["O", "4i", 0.0703, 0, 0.298], ["O", "4i", 0.0753, 0, 0.7818], ["O", "4i", 0.1763, 0, 0.0422], ["O", "4i", 0.1975, 0, 0.5619], ["O", "4i", 0.2652, 0, 0.7667], ["O", "4i", 0.2958, 0, 0.9335], ["O", "4i", 0.3318, 0, 0.4593], ["O", "4i", 0.4236, 0, 0.2073], ["O", "4i", 0.4236, 0, 0.722], ["O", "8j", 0.0642, 0.239, 0.141], ["O", "8j", 0.0673, 0.2847, 0.6328], ["O", "8j", 0.1674, 0.2878, 0.8998], ["O", "8j", 0.1796, 0.2154, 0.3936]], "relaxed_in": "r²SCAN", "starting_structure": "a calculated one from the Open Quantum Materials Database"}, "ground_state": {"method": "r²SCAN", "program": "our DFT code", "energy_above_hull_meV_per_atom": 0, "magnetic_order": "none"}, "notes_on_the_results": {"notes": ["The rest of the states lies in shells that aren't named, such as most elements' outer s, or in no orbital, as between the atoms. At the conduction-band bottom it is so large that the named shells are a poor description."]}, "run_times": {"this_property": ["Our DFT code, r²SCAN single point with density of states (61 atoms, 75 k-points, 484-point k-mesh for the density of states): 5.9 min on 16 vCPUs (AMD EPYC)."]}}